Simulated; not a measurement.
{"formula": "CaNbO2N", "space_group": "Pmc2_1", "property": "dielectric response", "method": {"name": "r²SCAN perturbation theory, at 0 K", "program": "dft", "known_error": "In our tests against measurements, in r²SCAN, electronic permittivities over 5, in transition metals' compounds, were typically 16% too high (12 crystals), and static ones over 40 were from 6 to 130% too high, the largest worst (8, mostly measured at room temperature)."}, "notes": ["The indices and the reflectance, at normal incidence, hold well below the gap and above the vibrations, and the polarisability is by Clausius and Mossotti's relation. A single permittivity is a mean over directions, and the single index and the reflectance follow from the mean electronic permittivity. The principal indices are listed lowest first, and the birefringence is their spread.", "Tensors have x along a and y in the plane of a and b, and a Born tensor is that of the atom at its site's listed position, with a row for each direction of the field. An element's sites are numbered in the structure's order.", "The listed frequencies are harmonic, at Γ and transverse, with each degenerate set given once. Stability away from Γ wasn't calculated.", "The static permittivity is for a cell that keeps its shape, so it leaves out any part from a piezoelectric strain.", "The remaining notes are on the crystal's structure and ground state.", "The gap in r²SCAN is typically 20 to 30% too narrow, by our tests."], "caution": "Some of these results are doubtful; see the notes after them.", "values": {"static_permittivity": 49.3, "electronic_permittivity": 6.21, "ionic_permittivity": 43.1, "refractive_index": 2.49, "principal_refractive_indices": [2.328, 2.498, 2.64], "birefringence": 0.311, "reflectance_below_the_gap": 0.183, "electronic_polarisability_Å3_per_formula_unit": 9.41, "static_permittivity_tensor": [[70.7, 0, 0], [0, 39.1, 0], [0, 0, 37.9]], "electronic_permittivity_tensor": [[5.42, 0, 0], [0, 6.24, 0], [0, 0, 6.97]], "born_charges_e": [{"site": "Ca1", "mean": 2.46, "tensor": [[2.51, 0, 0], [0, 2.49, -0.54], [0, -0.18, 2.38]]}, {"site": "Ca2", "mean": 2.4, "tensor": [[2.41, 0, 0], [0, 2.51, 0.12], [0, -0.39, 2.28]]}, {"site": "Nb", "mean": 7.11, "tensor": [[6.69, -0.68, -0.22], [0.94, 7.3, 0.34], [-0.21, -0.86, 7.33]]}, {"site": "O1", "mean": -3.01, "tensor": [[-5.55, 0, 0], [0, -1.79, 0.13], [0, 0.41, -1.68]]}, {"site": "O2", "mean": -3.04, "tensor": [[-4.93, 0, 0], [0, -2.25, -0.09], [0, 0.2, -1.93]]}, {"site": "O3", "mean": -3.0, "tensor": [[-1.97, 0.22, 0.03], [0.28, -4.3, -1.63], [0.01, -1.09, -2.72]]}, {"site": "N", "mean": -3.52, "tensor": [[-1.94, -0.21, -0.25], [-0.21, -3.48, -1.93], [-0.18, -2.71, -5.15]]}], "infrared_active_frequencies_cm-1": [103, 112, 118, 133, 136, 142, 164, 174, 180, 204, 214, 216, 232, 232, 233, 244, 261, 262, 274, 284, 293, 307, 311, 321, 329, 343, 359, 371, 373, 385, 396, 403, 456, 463, 481, 482, 522, 535, 549, 557, 705, 735, 764, 944], "permittivity_that_each_adds": [3.51, 1.59, 11.1, 2.03, 3.09, 0.06, 0.15, 0.89, 3.86, 0.1, 0.01, 0.1, 0.46, 1.6, 0.06, 0.42, 1.96, 2.67, 0.89, 0.01, 0.58, 0.0, 0.34, 1.88, 0.44, 0.02, 0.23, 2.16, 0.07, 0.04, 0.07, 0.0, 0.0, 0.07, 0.0, 0.16, 0.01, 0.68, 0.54, 0.29, 0.03, 0.79, 0.01, 0.09], "other_optical_frequencies_cm-1": [115, 128, 161, 171, 247, 275, 339, 373, 442, 489, 521, 575, 941], "highest_polar_longitudinal_frequency_cm-1": 984}, "structure": {"cell": {"a": 7.794, "b": 5.575, "c": 5.719}, "sites": [["Ca", "2a", 0, 0.2376, 0], ["Ca", "2b", 0.5, 0.2525, 0.0872], ["Nb", "4c", 0.2547, 0.2632, 0.5567], ["O", "2a", 0, 0.3345, 0.5433], ["O", "2b", 0.5, 0.1537, 0.4954], ["O", "4c", 0.2035, 0.039, 0.222], ["N", "4c", 0.2965, 0.4602, 0.8126]], "relaxed_in": "r²SCAN", "starting_structure": "a calculated one from the Open Quantum Materials Database"}, "ground_state": {"method": "r²SCAN", "program": "dft", "energy_above_hull_meV_per_atom": 2, "magnetic_order": "none"}, "notes_on_the_results": {"notes": ["The k-mesh may be coarse for the vibrations. It wasn't refined further, since a small error in their forces would change the static permittivity by under 4%.", "Of the 43.1 that the ions add to the mean permittivity, 11.1 comes from the vibration at 118 cm⁻¹ (kinetic energy 48% O and 41% Nb), 3.86 from that at 180 cm⁻¹ (53% Nb, 23% Ca and 17% O) and 3.51 from that at 103 cm⁻¹ (65% Ca, 17% O and 15% Nb). The polar vibrations' mean frequency, weighted by what each adds and taken over inverse squares, is 151 cm⁻¹.", "The lowest optical vibration's kinetic energy is 65% Ca, 17% O and 15% Nb, and the highest one's 85% N and 13% O."]}, "run_times": {"this_property": ["r²SCAN DFPT Γ-point phonons, permittivity and Born charges with their ground state (20 atoms, 72 k-points, further k-points of its own for the field's response): 54 s on 16 vCPUs (AMD EPYC)."]}}